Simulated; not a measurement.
{"material": "amorphous Zr₆₁Ta₃₃Nb₆ oxide", "family": "optical oxide films and glasses", "design": {"base": "Zr", "second": "Nb", "second_percent": 6, "third": "Ta", "third_percent": 33, "fourth": null, "fourth_percent": 0}, "nominal_atomic_percent": {"Nb": 1.88, "O": 68.7, "Ta": 10.33, "Zr": 19.09}, "method": "One cell of this glass, which learned potentials quenched from the melt and DFT then relaxed. One cell's values scatter about the glass's. Springs kept the hot anions from pairing. So fast a quench leaves more disorder than a real glass has, and the composition may really crystallise or unmix. VASP then calculated the cells in r²SCAN+rVV10 at one k-point, without spin. A cell counts as relaxed if no force is over 0.15 eV/Å. A learned potential proposes how the ions follow a strain or a field, and directions in which it slides are pinned. That can leave one cell's modulus a fifth too high. The moduli are Voigt's averages, an upper bound. Neighbours are counted within 1.32 times the cation's usual distance to its three nearest anions, and their means are over the cations. The mean bond length averages each kind of bond's median. The formation energy is from the elements' crystals and molecules, whose runs had their own cutoff and k-meshes, with no correction. The electrons' responses are plain r²SCAN's. The spectrum is of independent electrons on a finer mesh, with the empty bands raised by HSE06's shift. Tauc's line is fitted where α is 30,000 to 200,000 per cm, and no gap is given where it ends well below the cells' lowest transitions. The index is at 633 nm, from ε∞ in a finite field, with that spectrum's dispersion.", "check_against_measurements": {"summary": "Against measurements on dense films and bulk glasses of oxides and oxynitrides, this method's mean error, and its root-mean-square error in a change, were: density 1% low and 5% (45 cases); Young's modulus 18% low and 21% (29 cases); index 1% high and 3% (34 cases); dielectric constant κ 3% low and 37% (76 cases); Tauc gap 13% low and 23% (31 cases, and 1 with no value). Over amorphous materials of all sorts, they were 1% high and 2% for 50 bond lengths, and 1% high and 13% for 53 coordination numbers. No formation energy or thermal conductivity was compared.", "properties": {"density": {"bar": "met", "least_change_taken_as_resolved": "12%"}, "Young's modulus": {"bar": "missed, with an error in a change of 21% (23% among films), against a bar of 11% and 64% for predicting no change", "least_change_taken_as_resolved": "26%"}, "refractive index": {"bar": "missed, with an error in a change of 4.1% among films, against a bar of 3.5% and 19% for predicting no change", "least_change_taken_as_resolved": "7%"}, "dielectric constant κ": {"bar": "missed, with an error in a change of 37% (45% among films), against a bar of 15% and 90% for predicting no change", "least_change_taken_as_resolved": "57%"}, "Tauc gap": {"bar": "missed, with an error in a change of 23%, against a bar of 9% and 39% for predicting no change", "least_change_taken_as_resolved": "26%"}, "mean bond length": {"bar": "missed, with an error in a change of 2.7% among films, against a bar of 2% and 22% for predicting no change", "least_change_taken_as_resolved": "4%"}, "mean coordination number": {"bar": "missed, with an error in a change of 13% (15% among films), against a bar of 10% and 69% for predicting no change", "least_change_taken_as_resolved": "17%"}}}, "known_limit": "In the comparison with measurements, five of nine films with much La or Zr had a calculated κ of 1.6 to 1.8 times the measured one, though two of LaLuO₃ had a third too little. So a rise in κ that comes from adding either may not be real.", "atoms_in_the_cell": {"Nb": 2, "O": 68, "Ta": 10, "Zr": 19}, "density_g_per_cm3": 6.654, "youngs_modulus_gpa": 113.731, "mean_coordination": 6.645, "mean_bond_length_angstrom": 2.098, "formation_energy_ev_per_atom": -3.402, "static_dielectric_constant": 22.612, "refractive_index": 2.224, "tauc_gap_ev": 4.556, "bulk_modulus_gpa": 96.942, "shear_modulus_gpa": 43.593, "electronic_dielectric_constant": 4.754, "hse06_gap_between_levels_at_gamma_ev": 4.21, "failures": [], "structure_from_the_learned_potential": {"cubic_cell_side_angstrom": 10.653, "positions_angstrom": {"Nb": [[5.159, 0.608, 1.441], [0.884, 8.685, 7.699]], "O": [[8.324, 2.725, 6.769], [3.98, 8.176, 4.736], [10.374, 4.83, 7.149], [6.036, 0.077, 3.095], [1.464, 6.821, 7.177], [0.714, 3.722, 4.784], [8.576, 5.104, 8.875], [2.067, 2.92, 7.349], [3.059, 5.433, 6.063], [3.832, 5.493, 3.452], [0.899, 9.224, 5.836], [1.694, 2.054, 2.105], [3.15, 0.014, 9.056], [7.807, 7.733, 6.002], [1.99, 8.072, 9.327], [8.851, 10.128, 6.502], [0.8, 5.379, 9.839], [5.515, 2.855, 6.062], [5.716, 9.428, 0.681], [10.131, 0.61, 1.008], [6.453, 6.749, 0.162], [1.832, 0.701, 4.385], [8.344, 4.734, 5.144], [7.665, 1.631, 4.357], [4.41, 7.341, 9.208], [4.404, 1.961, 2.615], [5.862, 9.325, 6.379], [6.118, 3.966, 9.475], [9.999, 6.757, 5.303], [9.896, 7.993, 7.593], [5.344, 7.818, 2.721], [10.148, 9.787, 3.468], [7.397, 7.244, 8.336], [0.454, 10.449, 8.589], [2.492, 0.643, 6.76], [5.963, 3.798, 3.822], [4.738, 2.103, 8.281], [3.323, 3.08, 4.686], [9.944, 7.766, 10.346], [10.566, 1.659, 6.129], [7.0, 4.422, 1.536], [7.763, 9.188, 3.982], [3.886, 5.07, 8.583], [10.597, 2.314, 8.736], [8.288, 9.252, 1.318], [7.901, 2.193, 9.102], [7.855, 6.755, 2.604], [6.725, 0.836, 7.36], [3.927, 4.241, 0.906], [7.449, 1.335, 1.426], [4.339, 0.255, 5.245], [9.507, 3.518, 0.185], [8.6, 10.157, 9.21], [2.953, 7.478, 1.217], [2.311, 2.35, 9.985], [5.076, 6.687, 6.765], [6.254, 6.121, 4.537], [0.828, 9.187, 0.952], [2.369, 9.253, 3.331], [5.503, 9.639, 8.854], [3.111, 8.787, 7.027], [6.603, 4.802, 7.15], [5.374, 1.958, 0.14], [9.118, 3.99, 3.017], [1.261, 4.611, 1.987], [10.011, 1.655, 3.29], [3.478, 10.507, 1.078], [1.617, 6.785, 3.878]], "Ta": [[1.797, 2.256, 5.566], [2.786, 9.753, 5.182], [6.776, 7.916, 1.485], [7.446, 4.995, 3.281], [9.667, 9.628, 0.079], [10.203, 4.265, 9.042], [3.392, 6.761, 7.586], [6.553, 2.818, 7.761], [3.256, 7.288, 3.109], [1.746, 1.365, 8.525]], "Zr": [[4.021, 3.42, 9.806], [8.36, 0.283, 2.927], [4.693, 0.171, 7.46], [5.99, 5.994, 8.91], [1.064, 0.079, 2.447], [10.593, 3.13, 1.856], [9.15, 1.092, 7.737], [4.953, 4.817, 5.427], [3.942, 9.139, 10.15], [1.123, 7.16, 0.232], [5.56, 1.767, 4.304], [6.151, 8.161, 4.777], [3.03, 3.693, 2.536], [9.278, 2.86, 4.926], [9.499, 8.738, 5.118], [7.373, 2.942, 0.286], [8.543, 5.931, 6.838], [1.016, 5.669, 5.483], [7.361, 9.139, 7.7]]}}, "structure_relaxed_by_dft": {"cubic_cell_side_angstrom": 10.633, "positions_angstrom": {"Nb": [[5.152, 0.612, 1.451], [0.865, 8.635, 7.7]], "O": [[8.274, 2.735, 6.738], [3.988, 8.159, 4.74], [10.366, 4.794, 7.119], [5.998, 0.066, 3.105], [1.457, 6.811, 7.143], [0.708, 3.711, 4.741], [8.554, 5.1, 8.848], [2.056, 2.877, 7.361], [3.04, 5.41, 6.063], [3.834, 5.491, 3.458], [0.888, 9.188, 5.838], [1.706, 2.072, 2.118], [3.128, 10.617, 9.065], [7.805, 7.735, 5.97], [1.978, 7.998, 9.307], [8.862, 10.094, 6.477], [0.791, 5.368, 9.789], [5.496, 2.859, 6.058], [5.683, 9.416, 0.688], [10.121, 0.631, 1.006], [6.517, 6.786, 0.152], [1.826, 0.679, 4.391], [8.336, 4.748, 5.119], [7.654, 1.623, 4.337], [4.393, 7.292, 9.229], [4.403, 1.976, 2.622], [5.859, 9.327, 6.347], [6.1, 3.962, 9.466], [9.994, 6.75, 5.282], [9.859, 7.924, 7.614], [5.349, 7.803, 2.705], [10.171, 9.762, 3.423], [7.378, 7.23, 8.292], [0.434, 10.355, 8.703], [2.427, 0.601, 6.775], [5.945, 3.79, 3.818], [4.727, 2.087, 8.271], [3.301, 3.065, 4.691], [9.915, 7.746, 10.38], [10.524, 1.672, 6.109], [6.951, 4.46, 1.515], [7.765, 9.173, 3.921], [3.884, 5.029, 8.558], [10.549, 2.266, 8.714], [8.3, 9.286, 1.267], [7.875, 2.213, 9.087], [7.874, 6.76, 2.6], [6.725, 0.826, 7.353], [3.917, 4.236, 0.906], [7.412, 1.341, 1.43], [4.312, 0.275, 5.273], [9.489, 3.523, 0.176], [8.55, 10.15, 9.173], [2.978, 7.486, 1.189], [2.271, 2.336, 9.994], [5.062, 6.692, 6.761], [6.238, 6.116, 4.525], [0.875, 9.194, 0.899], [2.396, 9.225, 3.328], [5.484, 9.576, 8.841], [3.112, 8.761, 7.03], [6.584, 4.801, 7.14], [5.354, 1.966, 0.142], [9.072, 3.971, 2.981], [1.261, 4.64, 1.951], [10.007, 1.659, 3.285], [3.451, 10.505, 1.112], [1.627, 6.778, 3.838]], "Ta": [[1.772, 2.242, 5.574], [2.776, 9.722, 5.198], [6.823, 7.951, 1.484], [7.414, 5.0, 3.267], [9.714, 9.649, 0.014], [10.177, 4.237, 9.0], [3.383, 6.729, 7.592], [6.521, 2.841, 7.757], [3.29, 7.3, 3.088], [1.718, 1.318, 8.55]], "Zr": [[3.998, 3.396, 9.792], [8.385, 0.293, 2.886], [4.684, 0.146, 7.472], [5.99, 5.994, 8.914], [1.122, 0.075, 2.425], [10.583, 3.139, 1.845], [9.078, 1.103, 7.688], [4.941, 4.811, 5.426], [3.907, 9.088, 10.173], [1.106, 7.104, 0.276], [5.547, 1.756, 4.314], [6.15, 8.16, 4.756], [3.032, 3.702, 2.55], [9.242, 2.866, 4.895], [9.495, 8.721, 5.064], [7.36, 2.957, 0.294], [8.542, 5.942, 6.825], [1.03, 5.659, 5.43], [7.35, 9.126, 7.678]]}}, "run_times": ["melt and quench on the learned potential PET-MAD-S 1.6 (with VASP's single points, to correct its pressure), 6 runs (99 atoms): 7,090 to 7,697 s each on 4 vCPUs (AMD EPYC).", "r²SCAN+rVV10 relaxation in VASP, 6 runs (99 atoms): 377 to 1,025 s each on 16 vCPUs (AMD EPYC, Intel Xeon).", "r²SCAN response to a field in VASP, 4 runs (99 atoms): 1,644 to 1,922 s each on 16 vCPUs (AMD EPYC).", "r²SCAN+rVV10 force constants in VASP, 4 runs (99 atoms): 458 to 792 s each on 16 vCPUs (AMD EPYC, Intel Xeon).", "r²SCAN+rVV10 elastic constants in VASP, 6 runs (99 atoms): 741 to 1,479 s each on 16 vCPUs (AMD EPYC, Intel Xeon).", "HSE06 levels in VASP, 4 runs (99 atoms): 213 to 729 s each on 16 vCPUs (AMD EPYC).", "r²SCAN optical spectrum in VASP, 4 runs (99 atoms): 616 to 1,154 s each on 16 vCPUs (AMD EPYC, Intel Xeon)."]}